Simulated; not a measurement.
{"formula": "SrV2(P2O7)2", "space_group": "P-1", "property": "pair of antisites", "of": {"defect": "Sr and V on each other's sites", "charge": 0}, "method": {"name": "r²SCAN+U (U = 1 eV on V) supercell, relaxed in a fixed cell", "program": "dft", "known_error": "It wasn't checked against measurement; in our tests larger cells changed it by up to 0.52 eV, and may change it by more where the two atoms aren't neighbours or leave their sites."}, "notes": ["Only the neutral defect was calculated, though in a crystal with a gap a charged one may cost less.", "An element's sites are numbered in the order in which the structure lists them.", "The remaining notes are on the crystal's structure and ground state.", "In our tests on oxides, the gap in r²SCAN with a U missed measured ones by 0.5 eV on average, and was about as often too wide as too narrow.", "r²SCAN+U can choose the wrong magnetic order, or give one to a crystal that really has none."], "caution": "The crystal's structure or ground state is in some doubt; see the notes after the results.", "structure": {"cell": {"a": 4.815, "b": 7.141, "c": 7.882, "alpha": 89.67, "beta": 87.43, "gamma": 73.3}, "sites": [["Sr", "1a", 0, 0, 0], ["V", "1b", 0, 0, 0.5], ["V", "1e", 0.5, 0.5, 0], ["P", "2i", 0.0283, 0.384, 0.2472], ["P", "2i", 0.382, 0.2266, 0.7039], ["O", "2i", 0.085, 0.2012, 0.3507], ["O", "2i", 0.1202, 0.6482, 0.9152], ["O", "2i", 0.1773, 0.0977, 0.7096], ["O", "2i", 0.1976, 0.4432, 0.6507], ["O", "2i", 0.301, 0.4426, 0.2073], ["O", "2i", 0.3824, 0.8276, 0.4332], ["O", "2i", 0.4884, 0.237, 0.8841]], "relaxed_in": "r²SCAN+U (U = 1 eV on V)", "starting_structure": "a calculated one from the Materials Project"}, "values": {"energy_to_exchange_two_nearby_atoms_eV": null}, "ground_state": {"method": "r²SCAN+U", "program": "dft", "energy_above_hull_meV_per_atom": 0, "magnetic_order": "ferromagnetic", "kind_of_order_is_decided_in_this_method": false}, "notes_on_the_results": {"notes": ["Its energy isn't settled. It changes how the orbitals are filled over 5.3 Å away, so the supercell has left the crystal's state. In a supercell of 84 atoms that repeats every 10.2 Å, the calculation gave 3.50 eV for the exchange of Sr–V2 (3.69 Å). A lone swap's energy in this crystal may be very different, so nothing here counts as a value. A learned potential (PET-OMat) gave DFT its first guess.", "The remaining notes are on the crystal's structure and ground state.", "The magnetic order is undecided, since the lowest states are too close to rank with confidence.", "The gap depends on the order: in r²SCAN+U and on the same k-points, another state, with opposed spins and no net moment, has a gap that is 0.07 eV wider."]}, "run_times": {"this_property": ["The learned potential PET-OMat, relaxations of a supercell with an antisite pair (84 atoms, 2 defect positions): 1.9 min on 16 vCPUs (AMD EPYC).", "r²SCAN+U relaxation in a fixed cell, 2 runs (84 atoms, 8 k-points, spin-polarised): 2.2 min (8 steps) and 2.6 min (15 steps) on 16 vCPUs (AMD EPYC).", "r²SCAN+U single point, 4 runs (spin-polarised): from 9 s (21 atoms, 32 k-points) to 75 s (84 atoms, 18 k-points) on 16 vCPUs (AMD EPYC), summing to 2.7 min.", "Together these used 2.5 vCPU-hours.", "Its runs, timed or not, include those on the perfect crystal."]}}